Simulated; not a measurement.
{"formula": "FrPb2Cl5", "space_group": "I4/mcm", "property": "refractive index and optical absorption", "method": {"name": "r²SCAN with spin–orbit coupling, by independent particles, with the shift that would give HSE06's gap without the coupling, and without excitons, local fields or phonons", "program": "dft", "known_error": "In our tests it missed 15 measured gaps of compounds of Tl, Pb or Bi by 0.4 eV on average, mostly too low, and eight refractive indices were 4% too high."}, "notes": ["Each transition is smeared by 0.1 eV, which limits how well an onset is placed.", "In our tests on five halides of Tl or Pb, HSE06's gap with the coupling was 0.4 to 1.0 eV narrower than the measured one.", "The remaining notes are on the crystal's structure and ground state.", "Nearly all the compounds of Fr from which the hull is built are copies of like elements' compounds, so a missing competing phase is likelier than usual.", "Without spin–orbit coupling, the gap in r²SCAN+rVV10 of a halide of Tl or Pb is typically about 10% too narrow.", "With spin–orbit coupling a gap in r²SCAN+rVV10 is usually too narrow, so it needn't be nearer the real one than the gap without."], "values": {"refractive_index_at_long_wavelengths": 2.03, "electronic_permittivity": 4.13, "refractive_index_at_589_nm": 2.11, "refractive_index_at_589_nm_by_polarisation": {"across c": 2.14, "along c": 2.05}, "birefringence_at_long_wavelengths": 0.07, "birefringence_at_589_nm": 0.085, "abbe_number": 18, "onset_of_direct_absorption_at_1_per_μm_eV": 4.21, "onset_above_band_gap_eV": 0.15, "onset_of_direct_absorption_at_10_per_μm_eV": 4.24, "direct_absorption_at_589_nm_per_μm": 0, "efficiency_of_an_ideal_solar_cell_0.5_μm_thick_by_direct_absorption_percent": 0.0}, "structure": {"cell": {"a": 8.1, "c": 14.893}, "sites": [["Fr", "4a", 0, 0, 0.25], ["Pb", "8h", 0.166, 0.666, 0], ["Cl", "4c", 0, 0, 0], ["Cl", "16l", 0.153, 0.653, 0.3761]], "relaxed_in": "r²SCAN+rVV10", "starting_structure": "a guess, made by putting other elements into another crystal's structure, with its cell estimated from like compounds, by learned potentials and a fit to DFT's volumes"}, "ground_state": {"method": "r²SCAN+rVV10", "program": "dft", "energy_above_hull_meV_per_atom": 0, "magnetic_order": "none"}, "notes_on_the_results": {"notes": ["Every transition is moved up by 0.53 eV, which without the coupling would make the least direct gap 4.95 eV, as in HSE06. The coupling narrows r²SCAN's least direct gap by 0.73 eV, to 3.69 eV, which the shift makes 4.21 eV. It narrows r²SCAN's band gap by 0.76 eV, and the same change turns the 4.82 eV in HSE06 into 4.06 eV.", "Up to 11 eV, the mean ε₂, smoothed by 0.1 eV, has peaks of 6.4 at 5.4 eV and 5.8 at 6.8 eV.", "Without the coupling, by the same functional and shift, absorption would reach 1 per μm at 4.95 eV, which is 0.13 eV above its band gap of 4.82 eV; the index at 589 nm would be 2.06; the Abbe number would be 23.2; a film's efficiency would be 0.0%."]}, "run_times": {"this_property": ["r²SCAN single point, 2 runs (16 atoms): 12 s (16 k-points) and 17 s (75 k-points) on 4 vCPUs (Intel Xeon).", "r²SCAN single point with band energies, 2 runs (16 atoms, 16 k-points): 10 s (bands at 38 k-points) and 12 s (bands at 47 k-points) on 16 vCPUs (Intel Xeon).", "r²SCAN single point with band energies (16 atoms, 16 k-points, bands at 25 k-points): 28 s on 4 vCPUs (Intel Xeon).", "HSE06 single point with band energies (16 atoms, 16 k-points, bands at 5 k-points): 26 s on 32 vCPUs (Intel Xeon).", "r²SCAN+SOC single point with band energies (16 atoms, 16 k-points, with a search for the band edges over many further k-points): 7.2 min on 16 vCPUs (Intel Xeon).", "r²SCAN+SOC single point with independent-particle optics (16 atoms, 32 k-points, 2,048-point k-mesh for the optics, 172 empty bands): 60 min on 32 vCPUs (Intel Xeon).", "r²SCAN single point with independent-particle optics (16 atoms, 32 k-points, 2,048-point k-mesh for the optics, 86 empty bands): 3.6 min on 16 vCPUs (Intel Xeon).", "r²SCAN single point with independent-particle optics (16 atoms, 32 k-points, 86 empty bands, k·p interpolation between the k-points): 14 min on 4 vCPUs (Intel Xeon).", "Together these used 36 vCPU-hours."]}}